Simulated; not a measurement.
{"formula": "V6NiAu", "space_group": "Pm-3", "property": "orbital make-up of the electronic states", "method": {"name": "r²SCAN, with Löwdin's projections of the states", "program": "our DFT code", "known_error": "In our tests on 61 crystals, our DFT code and VASP agreed within 0.05 eV on a centre and 1 point on a share nine times in ten, but another choice of orbitals often changes a share by 10 to 60% of itself, and typically moves a centre by 0.1 eV, or by 0.3 for an early metal's d and 0.7 for a metal's p."}, "notes": ["Our DFT code projects the states on free atoms' orbitals, made orthogonal by Löwdin's method, and our own script averages over energy, so counts and shares are approximate.", "A shell's centre is the mean energy of the middle 80% of its filled states, over all its element's atoms, and its marks are the means around their 10% and 90% points. Its count includes its share of the bonds, so a formally empty shell has one too.", "Energies are from the Fermi level, and states are counted down to −12 eV, or −17 for V 3d. A shell may have gaps between its marks, so its centre is a mean and needn't be a level. Weight in a distant band can pull a mark far out, and the centre too.", "Densities of states are of both spins, and are converged to about 5%, except beside narrow peaks and in dips. Those at the Fermi level are averaged over about 0.1 eV, so beside a steep edge they take in its tail.", "The rest of the states lies in shells that aren't named, such as most elements' outer s, or in no orbital, as between the atoms. Most metals' empty p shells aren't projected on, so their neighbours' counts and shares take in part of that weight.", "These states are calculated without spin–orbit coupling, which would split Au 5d.", "The remaining notes are on the crystal's structure and ground state.", "r²SCAN can give a metal moments that are too large, or that the real one lacks, and can choose the wrong order."], "structure": {"cell": {"a": 4.769}, "sites": [["V", "6f", 0.242, 0, 0.5], ["Ni", "1a", 0, 0, 0], ["Au", "1b", 0.5, 0.5, 0.5]], "relaxed_in": "r²SCAN", "starting_structure": "a calculated one from the Open Quantum Materials Database"}, "values": {"filled_shells": {"V 3d": {"electrons_per_atom": 4.0, "centre_eV": -1.69, "lower_mark_eV": -4.0, "upper_mark_eV": -0.4}, "Ni 3d": {"electrons_per_atom": 8.7, "centre_eV": -2.5, "lower_mark_eV": -3.3, "upper_mark_eV": -1.0}, "Au 5d": {"electrons_per_atom": 9.4, "centre_eV": -6.36, "lower_mark_eV": -6.6, "upper_mark_eV": -5.0}}, "states_at_the_fermi_level_per_eV_per_atom": 0.98, "mean_states_per_eV_per_atom_in_ranges_from_the_fermi_level": {"−1.5 to 0 eV": 1.2, "−0.3 to 0 eV": 0.92, "0 to 0.3 eV": 1.35, "0 to 1.5 eV": 1.01}, "shares_at_the_fermi_level_percent": {"V 3d": 82, "Ni 3d": 8, "Au 5d": 2, "the rest": 8}, "states_at_the_fermi_level_per_eV_per_atom_of_its_element": {"V 3d": 1.08, "Ni 3d": 0.6, "Au 5d": 0.17}}, "ground_state": {"method": "r²SCAN", "program": "our DFT code", "energy_above_hull_meV_per_atom": 32, "magnetic_order": "antiferromagnetic"}, "notes_on_the_results": {"notes": ["Within 1.5 eV of the Fermi level the density of states, per eV and atom and averaged over about 0.1 eV, is highest (2.01) at the lower end of that range. Within 1.5 eV of the Fermi level it is lowest (0.56) at +1.00 eV."]}, "run_times": {"this_property": ["Our DFT code, r²SCAN single point with density of states (8 atoms, 8×8×8 k-mesh, 14×14×14 k-mesh for the density of states, spin-polarised): 86 s on 16 vCPUs (AMD EPYC)."]}}